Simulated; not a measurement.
{"material": "amorphous SiO₂/largely crystalline HfO₂ with an oxide layer of 50% La and 50% Lu", "family": "dipole layers between amorphous silica and largely crystalline hafnia", "design": {"dopant": "La", "codopant": "Lu", "share": 50}, "added_cations_1e14_per_cm2": {"La": 3.63, "Lu": 3.63}, "method": "Learned potentials made this structure. NEP89 quenched the two films, and PET-MAD relaxed them, and then, with every mass set to 25 u, melted the middle of the stack at 5000 K, held it at 3200 K for 4.5 ps, cooled it to 1400 K in 9 ps and then to 100 K, and relaxed it. r²SCAN at 500 eV (PAW, Γ point, dipole correction) then relaxed it for up to 12 steps, towards 0.12 eV/Å. Atoms tagged 0 stayed where the potentials put them, and those tagged 2 moved as one body. The undoped stacks' and crystalline oxides' values were calculated beforehand in the DFT code, with the same PAW files. A threshold shift is the vacuum step of a blank, which is the same stack with a layer of HfO₂, less this stack's.", "check_against_measurements": "This method missed its check: for six elements, differences between mean shifts were 0.32 V off, where 0.25 was allowed and predicting no change gives 0.44. That supports a large change's direction, and not its size. The other quantities are unchecked. No measured shift was compared for Lu.", "limits": "There is no silicon channel, gate metal or fixed charge, and the layer was put at the interface by hand. The potentials have no explicit long-range electrostatics. PET-MAD's energies favour large dipoles more than r²SCAN's do, so it probably exaggerates differences between layers. The slab's free faces can set its gap. The melt's height is fixed by an assumed volume for each oxide, which the added thickness mostly repeats.", "note": "This is one small glass. Its step scatters from glass to glass by 0.6 to 1.2 V, depending on the layer, so only the mean of many is a prediction. A state's shares are as the DFT code divides it among the atoms, and another division would give other shares.", "zero_of_the_shifts": "The blank only adds HfO₂ to HfO₂, which should shift nothing, yet its vacuum step lies 0.26 ± 0.05 V from that of the stack with no layer, for an unknown cause. So the zero of these shifts is unsure by about that much, and those from the blank were mostly more negative than the measured ones.", "threshold_shift_of_all_cells_V": {"mean": -0.413, "standard_error": 0.068, "cells": 128, "mean_from_the_stack_with_no_layer": -0.148}, "r2SCAN": {"vacuum_step_hafnia_less_silica_eV": -1.244, "slab_gap_eV": 4.227, "highest_filled_state_shares": {"O": 0.91, "Si": 0.0, "Hf": 0.02, "Lu": 0.05, "La": 0.02}, "lowest_empty_state_shares": {"O": 0.42, "Si": 0.0, "Hf": 0.54, "Lu": 0.01, "La": 0.02}, "threshold_shift_V": -0.249, "largest_force_left_eV_per_angstrom": 0.12, "dopants": {"La": {"effective_coordination_number": 5.04, "oxygen_bond_angstrom": 2.424, "share_of_its_oxygens_on_Si": 0.45, "share_of_its_oxygens_on_Hf": 0.45}, "Lu": {"effective_coordination_number": 4.64, "oxygen_bond_angstrom": 2.183, "share_of_its_oxygens_on_Si": 0.32, "share_of_its_oxygens_on_Hf": 0.58}}, "Si_O_Si_bridges": 43, "oxygens_on_one_Si": 10, "O_O_bonds": 0}, "HSE06_on_that_structure": {"vacuum_step_hafnia_less_silica_eV": -1.402, "slab_gap_eV": 5.268}, "structure_from_the_learned_potentials": {"cell_angstrom": [10.5, 10.5, 29.0], "elements": "O Si Si O O Si Si O O Si O O Si O O O O O Si O O O O O O O O O Si O O Si O O O Si Si O O O Si O O O Si O O Si O O Si Si Si O Si O O O O Si O O Si Si Si O Si Si O O O O Hf Hf O Hf Hf O O O Hf Hf O O O O O O O O O O Hf O O O Hf Hf Hf O O O O O O Hf O Hf O O O O O O O O O Hf Hf Hf O O O Hf O O O Hf O O Hf Hf Hf O O Hf O O Hf O O Hf O Hf O O Lu O O La La Lu La O O O O O La Lu O O Lu O", "tags": "10001011111010010011000010101010111011110000100001011100011010100010011012111211221212221212222112122111222112121122222121111112121121222211112211111111111111111111", "positions_angstrom": [[10.362, 0.234, 9.634], [2.773, 7.508, 5.902], [5.548, 6.995, 6.706], [3.584, 1.217, 7.647], [4.086, 0.13, 10.02], [3.217, 6.475, 8.412], [9.783, 5.202, 10.432], [10.028, 3.859, 13.499], [4.627, 2.552, 9.574], [4.481, 9.838, 11.356], [7.519, 2.59, 9.057], [2.497, 7.604, 7.501], [0.464, 4.6, 14.681], [8.548, 8.969, 5.744], [0.393, 4.509, 6.48], [8.988, 3.814, 11.028], [6.854, 7.806, 7.218], [10.115, 5.268, 8.844], [3.549, 1.415, 9.238], [3.502, 8.525, 11.272], [9.142, 8.653, 8.314], [6.147, 5.694, 5.944], [2.276, 0.732, 5.514], [8.913, 0.657, 7.281], [0.699, 4.589, 11.196], [10.33, 0.14, 5.137], [1.553, 10.139, 11.516], [8.212, 4.478, 7.188], [0.928, 0.877, 10.68], [4.796, 1.503, 5.364], [8.974, 6.374, 11.106], [2.027, 4.667, 6.434], [3.029, 6.386, 9.987], [6.458, 1.385, 11.51], [2.069, 1.713, 9.842], [0.05, 9.358, 8.735], [6.032, 3.269, 9.206], [0.288, 1.919, 11.743], [8.44, 10.024, 12.011], [1.298, 4.524, 18.153], [6.69, 4.342, 6.645], [7.545, 0.778, 5.021], [4.416, 7.71, 5.75], [2.776, 3.269, 6.024], [7.228, 10.46, 11.103], [5.593, 3.934, 7.787], [2.401, 5.958, 5.466], [9.656, 5.201, 7.296], [9.346, 6.672, 6.685], [6.181, 4.041, 10.664], [8.824, 0.057, 5.749], [10.268, 3.417, 11.967], [1.233, 7.382, 13.67], [10.463, 8.139, 14.253], [1.202, 10.078, 5.842], [2.55, 5.073, 7.922], [4.798, 6.534, 8.066], [1.342, 5.737, 13.839], [1.312, 7.46, 12.033], [6.364, 1.635, 5.778], [6.722, 3.336, 13.201], [6.475, 1.238, 7.36], [5.899, 2.897, 11.884], [3.366, 1.736, 6.131], [7.773, 1.135, 8.343], [0.888, 9.844, 7.432], [1.868, 8.59, 11.042], [8.456, 7.984, 7.01], [6.737, 3.186, 5.533], [1.045, 8.434, 9.643], [7.593, 0.075, 9.521], [1.851, 8.677, 5.248], [4.764, 3.535, 19.882], [4.612, 2.183, 23.554], [8.184, 4.595, 18.016], [10.148, 0.622, 18.572], [2.866, 5.905, 18.645], [2.861, 1.034, 23.978], [3.065, 0.81, 16.663], [9.61, 2.29, 19.605], [2.859, 10.1, 22.45], [6.364, 10.099, 22.448], [4.262, 7.12, 17.879], [4.612, 3.436, 21.972], [8.174, 10.405, 18.577], [6.364, 8.726, 23.918], [9.862, 8.725, 23.93], [8.123, 8.688, 21.967], [2.834, 9.771, 20.352], [2.859, 6.287, 23.979], [9.667, 7.536, 19.292], [4.612, 0.711, 22.163], [9.859, 4.845, 22.454], [8.111, 5.964, 22.159], [6.363, 1.034, 23.977], [2.872, 7.264, 20.11], [8.049, 8.81, 19.78], [4.611, 7.433, 23.55], [2.988, 0.483, 18.711], [1.103, 8.687, 21.967], [8.114, 3.438, 21.97], [9.91, 4.738, 20.231], [6.396, 5.628, 16.188], [10.005, 9.875, 20.306], [1.111, 0.714, 22.161], [2.858, 4.846, 22.457], [4.61, 5.961, 22.164], [0.928, 3.432, 19.843], [6.277, 9.683, 20.421], [6.363, 3.475, 23.925], [1.233, 9.764, 18.308], [8.114, 0.714, 22.158], [2.664, 7.927, 14.24], [6.386, 4.738, 20.415], [1.11, 3.436, 21.974], [2.857, 8.726, 23.918], [6.361, 6.286, 23.977], [8.114, 2.181, 23.552], [6.361, 4.847, 22.454], [8.038, 3.677, 19.718], [4.612, 8.686, 21.967], [3.786, 1.892, 19.731], [2.82, 4.519, 20.294], [4.71, 8.452, 19.773], [7.712, 8.661, 16.48], [7.284, 0.052, 14.611], [4.951, 8.407, 15.59], [8.113, 7.433, 23.55], [6.561, 7.656, 18.948], [9.857, 3.473, 23.928], [1.046, 8.367, 19.775], [6.163, 7.449, 16.862], [1.108, 7.434, 23.551], [9.709, 0.69, 16.636], [9.858, 6.282, 23.979], [9.862, 10.095, 22.452], [9.861, 1.03, 23.979], [1.109, 5.962, 22.163], [7.825, 0.247, 16.527], [1.42, 7.148, 17.946], [6.925, 2.062, 16.296], [6.138, 3.791, 16.962], [2.861, 3.476, 23.93], [1.11, 2.18, 23.556], [4.249, 4.343, 18.073], [10.076, 5.343, 15.773], [4.896, 8.028, 13.514], [4.424, 9.65, 18.246], [7.029, 7.613, 13.611], [7.316, 5.594, 12.67], [2.818, 8.789, 16.392], [9.989, 5.822, 17.816], [3.186, 5.054, 11.797], [6.022, 9.322, 11.183], [1.386, 1.896, 18.563], [4.348, 2.899, 12.312], [4.604, 3.174, 15.798], [1.524, 3.513, 15.177], [5.407, 1.503, 14.395], [2.693, 2.931, 16.711], [4.432, 10.236, 12.925], [4.95, 6.089, 12.665], [8.521, 9.002, 13.829], [6.372, 2.788, 18.84]]}, "structure_after_r2SCAN": {"cell_angstrom": [10.5, 10.5, 29.0], "elements": "O Si Si O O Si Si O O Si O O Si O O O O O Si O O O O O O O O O Si O O Si O O O Si Si O O O Si O O O Si O O Si O O Si Si Si O Si O O O O Si O O Si Si Si O Si Si O O O O Hf Hf O Hf Hf O O O Hf Hf O O O O O O O O O O Hf O O O Hf Hf Hf O O O O O O Hf O Hf O O O O O O O O O Hf Hf Hf O O O Hf O O O Hf O O Hf Hf Hf O O Hf O O Hf O O Hf O Hf O O Lu O O La La Lu La O O O O O La Lu O O Lu O", "tags": "10001011111010010011000010101010111011110000100001011100011010100010011012111211221212221212222112122111222112121122222121111112121121222211112211111111111111111111", "positions_angstrom": [[10.351, 0.25, 9.611], [2.773, 7.508, 5.902], [5.548, 6.995, 6.706], [3.584, 1.217, 7.647], [4.048, 0.139, 10.027], [3.217, 6.475, 8.412], [9.796, 5.247, 10.432], [10.08, 3.866, 13.527], [4.626, 2.547, 9.569], [4.462, 9.856, 11.361], [7.528, 2.592, 9.054], [2.497, 7.604, 7.501], [0.532, 4.619, 14.686], [8.548, 8.969, 5.744], [0.393, 4.509, 6.48], [8.966, 3.891, 11.064], [6.854, 7.806, 7.218], [10.115, 5.268, 8.844], [3.534, 1.423, 9.234], [3.469, 8.551, 11.3], [9.142, 8.653, 8.314], [6.147, 5.694, 5.944], [2.276, 0.732, 5.514], [8.913, 0.657, 7.281], [0.692, 4.622, 11.202], [10.33, 0.14, 5.137], [1.54, 10.194, 11.508], [8.212, 4.478, 7.188], [0.906, 0.914, 10.654], [4.796, 1.503, 5.364], [9.007, 6.445, 11.084], [2.027, 4.667, 6.434], [3.028, 6.394, 9.988], [6.469, 1.386, 11.508], [2.051, 1.75, 9.818], [0.05, 9.358, 8.735], [6.03, 3.259, 9.198], [0.252, 1.962, 11.702], [8.419, 9.992, 12.011], [1.458, 4.577, 18.161], [6.69, 4.342, 6.645], [7.545, 0.778, 5.021], [4.416, 7.71, 5.75], [2.776, 3.269, 6.024], [7.217, 10.445, 11.098], [5.593, 3.934, 7.787], [2.401, 5.958, 5.466], [9.656, 5.201, 7.296], [9.346, 6.672, 6.685], [6.177, 4.041, 10.65], [8.824, 0.057, 5.749], [10.252, 3.458, 11.979], [1.236, 7.415, 13.698], [10.472, 8.147, 14.324], [1.202, 10.078, 5.842], [2.55, 5.073, 7.922], [4.798, 6.534, 8.066], [1.363, 5.767, 13.819], [1.247, 7.54, 12.067], [6.364, 1.635, 5.778], [6.752, 3.372, 13.174], [6.475, 1.238, 7.36], [5.921, 2.897, 11.878], [3.366, 1.736, 6.131], [7.773, 1.135, 8.343], [0.888, 9.844, 7.432], [1.841, 8.634, 11.063], [8.456, 7.984, 7.01], [6.737, 3.186, 5.533], [1.044, 8.449, 9.653], [7.581, 0.072, 9.516], [1.851, 8.677, 5.248], [4.914, 3.589, 19.896], [4.768, 2.234, 23.566], [8.332, 4.689, 18.04], [10.298, 0.7, 18.575], [3.024, 5.981, 18.675], [3.016, 1.085, 23.99], [3.19, 0.882, 16.663], [9.752, 2.365, 19.595], [3.014, 10.151, 22.463], [6.52, 10.15, 22.461], [4.431, 7.178, 17.923], [4.767, 3.487, 21.984], [8.342, 10.428, 18.541], [6.519, 8.777, 23.931], [10.017, 8.776, 23.942], [8.278, 8.739, 21.98], [2.985, 9.833, 20.353], [3.015, 6.338, 23.992], [9.824, 7.604, 19.315], [4.767, 0.762, 22.175], [10.015, 4.896, 22.467], [8.267, 6.014, 22.172], [6.518, 1.085, 23.989], [3.023, 7.319, 20.145], [8.208, 8.874, 19.791], [4.767, 7.484, 23.563], [3.157, 0.548, 18.716], [1.259, 8.738, 21.98], [8.269, 3.489, 21.982], [10.062, 4.806, 20.24], [6.509, 5.711, 16.217], [10.156, 9.946, 20.314], [1.266, 0.765, 22.174], [3.014, 4.898, 22.47], [4.766, 6.012, 22.176], [1.072, 3.504, 19.861], [6.433, 9.741, 20.426], [6.518, 3.526, 23.937], [1.379, 9.835, 18.311], [8.269, 0.765, 22.171], [2.676, 7.953, 14.254], [6.531, 4.804, 20.429], [1.266, 3.487, 21.987], [3.013, 8.777, 23.931], [6.517, 6.336, 23.99], [8.269, 2.232, 23.565], [6.517, 4.898, 22.466], [8.178, 3.75, 19.717], [4.768, 8.737, 21.98], [4.014, 1.913, 19.739], [2.972, 4.569, 20.308], [4.875, 8.52, 19.766], [7.815, 8.766, 16.375], [7.396, 0.178, 14.608], [4.999, 8.455, 15.589], [8.268, 7.484, 23.562], [6.734, 7.759, 18.908], [10.013, 3.524, 23.941], [1.2, 8.443, 19.791], [6.288, 7.543, 16.834], [1.264, 7.485, 23.564], [9.854, 0.858, 16.651], [10.014, 6.333, 23.992], [10.017, 10.146, 22.465], [10.017, 1.081, 23.992], [1.264, 6.013, 22.176], [7.98, 0.366, 16.517], [1.576, 7.216, 17.97], [7.004, 2.122, 16.331], [6.234, 3.871, 16.966], [3.017, 3.527, 23.942], [1.266, 2.231, 23.569], [4.388, 4.397, 18.086], [10.19, 5.351, 15.819], [4.885, 8.058, 13.507], [4.577, 9.712, 18.238], [7.015, 7.626, 13.622], [7.279, 5.648, 12.564], [2.889, 8.858, 16.397], [10.138, 5.876, 17.851], [3.203, 5.035, 11.792], [5.995, 9.325, 11.16], [1.555, 1.952, 18.625], [4.374, 2.901, 12.312], [4.708, 3.274, 15.788], [1.622, 3.555, 15.168], [5.476, 1.534, 14.422], [2.806, 3.012, 16.719], [4.445, 10.266, 12.929], [4.928, 6.12, 12.639], [8.514, 9.01, 13.882], [6.528, 2.868, 18.846]]}, "run_times": ["melt and quench of 2 cells with the learned potential PET-MAD, 64 runs (164 atoms): 2,017 to 5,329 s each on 4 vCPUs (AMD EPYC, Intel Xeon).", "r²SCAN relaxation, 128 runs (164 atoms): 129 to 757 s each on 16 vCPUs (AMD EPYC, Intel Xeon).", "HSE06 single point, 4 runs (164 atoms): 446 to 732 s each on 16 vCPUs (AMD EPYC, Intel Xeon)."]}